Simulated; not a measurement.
{"formula": "Cs2TlInCl4", "space_group": "P2/m", "property": "orbital make-up of the electronic states", "method": {"name": "r²SCAN+rVV10, with Löwdin's projections of the states", "program": "our DFT code", "known_error": "In our tests on 61 crystals, our DFT code and VASP agreed within 0.05 eV on a centre and 1 point on a share nine times in ten, but another choice of orbitals often changes a share by 10 to 60% of itself, and typically moves a centre by 0.1 eV, or by 0.3 for an early metal's d and 0.7 for a metal's p."}, "notes": ["Our DFT code projects the states on free atoms' orbitals, made orthogonal by Löwdin's method, and our own script averages over energy, so counts and shares are approximate.", "A shell's centre is the mean energy of the middle 80% of its filled states, over all its element's atoms, and its marks are the means around their 10% and 90% points. Its count includes its share of the bonds, so a formally empty shell has one too.", "Energies are from the valence-band top, and states are counted down to −17 eV. A shell may have gaps between its marks, so its centre is a mean and needn't be a level. Weight in a distant band can pull a mark far out, and the centre too.", "The shares of the highest filled and the lowest empty state are means over any states that are degenerate with them. Those within 0.3 eV can differ, since a flatter band nearby can outweigh that state.", "The rest of the states lies in shells that aren't named, such as most elements' outer s, or in no orbital, as between the atoms. Most metals' empty p shells aren't projected on, so their neighbours' counts and shares take in part of that weight.", "The empty d shell of Cs isn't projected on, so the other atoms' shares take in part of that weight.", "These states are calculated without spin–orbit coupling, which would split Cs 5p, In 5p and Tl 6p.", "The remaining notes are on the crystal's structure and ground state.", "Without spin–orbit coupling, the gap in r²SCAN+rVV10 of a halide of Tl or Pb is typically about 10% too narrow.", "With spin–orbit coupling a gap in r²SCAN+rVV10 is usually too narrow, so it needn't be nearer the real one than the gap without."], "values": {"filled_shells": {"Cs 5p": {"electrons_per_atom": 6.0, "centre_eV": -7.52, "lower_mark_eV": -7.7, "upper_mark_eV": -7.2}, "Tl 6s": {"electrons_per_atom": 1.9, "centre_eV": -3.7, "lower_mark_eV": -4.7, "upper_mark_eV": -0.9}, "Tl 6p": {"electrons_per_atom": 0.7, "centre_eV": null, "lower_mark_eV": null, "upper_mark_eV": -2.2}, "In 5s": {"electrons_per_atom": 1.9, "centre_eV": -2.02, "lower_mark_eV": -3.8, "upper_mark_eV": -0.1}, "In 5p": {"electrons_per_atom": 0.7, "centre_eV": null, "lower_mark_eV": null, "upper_mark_eV": -2.2}, "Cl 3p": {"electrons_per_atom": 5.6, "centre_eV": -2.17, "lower_mark_eV": -3.2, "upper_mark_eV": -1.3}}, "shares_within_0.3_eV_of_the_valence_band_top_percent": {"Cl 3p": 49, "In 5s": 47, "Tl 6s": 1, "the rest": 3}, "shares_within_0.3_eV_of_the_conduction_band_bottom_percent": {"In 5p": 38, "Tl 6p": 29, "Cl 3p": 2, "the rest": 31}, "shares_of_the_highest_filled_state_percent": {"Cl 3p": 50, "In 5s": 48, "the rest": 2}, "shares_of_the_lowest_empty_state_percent": {"In 5p": 36, "Tl 6p": 29, "Cl 3p": 1, "the rest": 35}}, "structure": {"cell": {"a": 8.021, "b": 4.721, "c": 8.172, "beta": 109.88}, "sites": [["Cs", "1a", 0, 0, 0], ["Cs", "1f", 0, 0.5, 0.5], ["Tl", "1e", 0.5, 0.5, 0], ["In", "1g", 0.5, 0, 0.5], ["Cl", "2m", 0.2735, 0, 0.7573], ["Cl", "2n", 0.2742, 0.5, 0.2586]], "relaxed_in": "r²SCAN+rVV10", "starting_structure": "a calculated one from the Alexandria database"}, "ground_state": {"method": "r²SCAN+rVV10", "program": "our DFT code", "energy_above_hull_meV_per_atom": 91, "magnetic_order": "none"}, "notes_on_the_results": {"notes": ["Part of Tl 6p lies far down, among the s bands, which pull its lower mark down to −14.4 eV, and can pull its centre too, which comes out at −4.58 eV, so neither is given as a value.", "Part of In 5p lies far down, among the s bands, which pull its lower mark down to −14.4 eV, and can pull its centre too, which comes out at −4.38 eV, so neither is given as a value.", "The highest energy at which Cs 5p holds most of the states is −7.34 eV, and the next band begins 2.60 eV above that."]}, "run_times": {"this_property": ["Our DFT code, r²SCAN+rVV10 single point with density of states (8 atoms, 96 k-points, 768-point k-mesh for the density of states): 27 s on 16 vCPUs (Intel Xeon)."]}}